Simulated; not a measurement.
{"formula": "MgCo2", "space_group": "P6_3/mmc", "property": "surface energy and work function", "of": {"face": "(1 0 -1 1)", "terminations": ["Co, with MgCo at 0.36 Å beneath it as cut", "MgCo, with Mg at 0.64 Å beneath it as cut"]}, "method": {"name": "r²SCAN on a slab", "program": "dft", "known_error": "In our r²SCAN tests on four faces of Fe and Ni, work functions were 0.25 to 1.0 eV too low, and Fe's mean surface energy matched measurement; other magnets' are untested."}, "notes": ["The slab was started in the crystal's magnetic order, and no other was tried at the face.", "The surface stress is rough: in our test on one face of a metal, it went from 0.8 to 1.9 N/m with the mesh and the thickness.", "The moments are sizes, for each element's outermost atoms, however deep those lie. Each is within a sphere whose radius is about 0.4 of its atom's shortest bond, so a change in that bond at the face changes the value by that alone.", "The slab's two sides differ, so its energy and stress are their means, and any pair of numbers is in the order of the terminations.", "The slab is bare and stoichiometric. A learned potential (PET-OMat) chose its cut and starting positions, from which r²SCAN relaxed it, with its middle held. A reconstruction may have been missed, and no other thickness was tried.", "The remaining notes are on the crystal's structure and ground state.", "r²SCAN puts the magnetic metals Cr, Fe and Co too low in energy beside many of their compounds, so one that has been made can seem unstable, most of all where that element is among its competing phases.", "r²SCAN can give a metal moments that are too large, or that the real one lacks, and can choose the wrong order."], "structure": {"cell": {"a": 4.82, "c": 7.868}, "sites": [["Mg", "4f", "1/3", "2/3", 0.0621], ["Co", "2a", 0, 0, 0], ["Co", "6h", 0.8305, 0.661, 0.25]], "relaxed_in": "r²SCAN", "starting_structure": "a calculated one from the Materials Project", "slab": {"atoms": 36, "thickness_A": 11.1, "surface_cell": {"a": 4.82, "b": 9.23, "gamma": 74.9}}}, "values": {"mean_surface_energy_J_per_m2": 1.87, "work_function_eV": [3.74, 3.63], "mean_tensile_surface_stress_averaged_over_directions_N_per_m": 1.6, "outer_atoms_move_out_from_slab_middle_A": [{"Co": -0.18}, {"Mg": -0.07, "Co": -0.13}], "moment_within_spheres_of_topmost_atoms_μB": [{"Co": 1.96}, {"Co": 1.89}], "their_moment_within_spheres_in_the_crystal_μB": [{"Co": 1.87}, {"Co": 1.81}]}, "ground_state": {"method": "r²SCAN", "program": "dft", "energy_above_hull_meV_per_atom": 24, "magnetic_order": "ferromagnetic"}, "notes_on_the_results": {"notes": ["The cut breaks 39.6 Mg–Co (2.83 Å), 21.0 Co–Co (2.42 to 2.45 Å) and 11.6 Mg–Mg (2.95 to 2.96 Å) bonds per nm², for the two new faces together.", "Another cut of this face gives 1.85 J/m².", "The remaining notes are on the crystal's structure and ground state.", "Another structure of this formula, in space group P6_3/mmc too but with its atoms arranged differently, lies 5 meV per atom below the crystal."]}, "run_times": {"this_property": ["The learned potential PET-OMat, first guess at the structure, which DFT may not use (12 atoms): 7 s on 4 vCPUs (AMD EPYC).", "The learned potential PET-OMat, screening and relaxations of candidate slabs, 3 runs (at most 96 atoms): from 52 s (1 face) to 2.6 min (12 faces) on 16 vCPUs, summing to 4.5 min.", "r²SCAN relaxation in a fixed cell, 5 runs (spin-polarised, cell with vacuum): from 45 s (24 atoms, 64 k-points, 5 steps) to 11 min (36 atoms, 32 k-points, 8 steps) on 16 vCPUs (AMD EPYC), summing to 25 min.", "r²SCAN single point, 10 runs (spin-polarised): from 21 s (12 atoms, 1,296 k-points) to 6.1 min (72 atoms, 36 k-points, cell with vacuum) on 16 vCPUs (AMD EPYC), summing to 26 min.", "Together these used 15 vCPU-hours.", "These runs were for 5 cuts of its faces together."]}}